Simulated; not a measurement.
{"formula": "K3Cu2HgF9", "space_group": "C2", "property": "magnetic ground state among collinear orders", "method": {"name": "r²SCAN+U (U = 3 eV on Cu)", "program": "dft", "known_error": "It can choose the wrong order, or give one to a crystal that really has none, and on three antiferromagnets of divalent Cu in our tests, r²SCAN with a U made the strongest coupling 1.3 to 1.9 times the measured one. Its competing phases and elements may have used any of our builds. Put on one zero, their energies agreed within 0.13 meV per atom in nine of ten, but about one magnetic run in fifty ended in another state."}, "notes": ["The moments are spins alone, and a site's is that within a sphere whose radius is about 0.4 of its atom's shortest bond.", "A label such as F5 counts that element's sites, in the structure's order.", "The values with spin–orbit coupling rest on a further run, with no atom moved and the spins started along c. All the others leave it out.", "In our tests on five chlorides and bromides, the gap in r²SCAN with a U was up to 1.5 eV too narrow. We have tested no fluoride, whose gap may be several eV too narrow.", "With a U, an order of the d orbitals can distort a crystal far more than it really does."], "caution": "Some of these results are doubtful; see the notes after them.", "structure": {"cell": {"a": 10.001, "b": 6.03, "c": 7.298, "beta": 90.76}, "sites": [["K", "2a", 0, 0, 0], ["K", "4c", 0.1638, 0.5114, 0.667], ["Cu", "4c", 0.1638, 0.5042, 0.1509], ["Hg", "2b", 0, 0.0205, 0.5], ["F", "2a", 0, 0.4522, 0], ["F", "4c", 0.0685, 0.7656, 0.3033], ["F", "4c", 0.0998, 0.2978, 0.3293], ["F", "4c", 0.1789, 0.0571, 0.6938], ["F", "4c", 0.2307, 0.7083, 0.9784]], "relaxed_in": "r²SCAN+U (U = 3 eV on Cu)", "starting_structure": "a calculated one from the Alexandria database"}, "values": {"magnetic_order": "antiferromagnetic", "kind_of_order_is_decided_in_this_method": true, "net_moment_μB_per_formula_unit": 0.0, "site_moments_μB": {"Cu": [0.79, -0.79], "F5": [0.05, -0.05], "F3": [0.04, -0.04], "F4": [0.04, -0.04]}, "with_spin_orbit": {"sizes_of_spin_moments_μB": {"Cu": 0.79}}, "without_it_on_the_same_k_points": {"sizes_of_spin_moments_μB": {"Cu": 0.79}}, "list_of_orders": [{"order": "the ground state's order (spins opposed in all of the Cu–Cu pairs at 3.94 Å, none at 4.12 Å, all at 6.09 Å and none at 6.14 Å)", "energy_meV_per_magnetic_atom": -10.7}, {"order": "spins opposed in all of the Cu–Cu pairs at 3.94 Å, none at 4.12 Å, none at 6.09 Å and all at 6.14 Å", "energy_meV_per_magnetic_atom": -10.4}, {"order": "spins opposed in all of the Cu–Cu pairs at 3.94 Å, all at 4.12 Å, all at 6.09 Å and all at 6.14 Å", "energy_meV_per_magnetic_atom": -5.8}, {"order": "spins opposed in all of the Cu–Cu pairs at 3.94 Å, all at 4.12 Å, none at 6.09 Å and none at 6.14 Å", "energy_meV_per_magnetic_atom": -5.3}, {"order": "parallel spins", "energy_meV_per_magnetic_atom": 0}]}, "ground_state": {"method": "r²SCAN+U", "program": "dft", "energy_above_hull_meV_per_atom": 25}, "notes_on_the_results": {"notes": ["By their coarse meshes of k-points, the list's energies can be several meV off.", "The crystal's relaxation began in space group P-3m1 with 15 atoms in the primitive cell, and didn't keep that symmetry.", "Spins are opposed in all of the Cu–Cu pairs at 3.92 Å and in none at 4.12 Å. The spins form alternating (012) layers, 1.6 Å apart. The pairs that F bridges at over 140° are Cu–F–Cu at 3.92 Å (162°), all opposed; and Cu–F–Cu at 4.12 Å (163°), all parallel.", "This is the lowest state found from ten collinear starts. The list's distances and energies, per Cu, are from rougher runs with fewer k-points, on the structure relaxed from parallel spins. With the two compared states relaxed and with the full k-points, this state lies 11.3 meV per Cu below parallel spins. The list leaves out further states, from −0.8 up.", "The electrons with a U may settle in several states, and this is the lowest that a search found in this cell. The orbitals with a U have less symmetry than the starting structure, and the atoms were free to follow. A run that starts from free atoms' orbitals, with high parallel spins, ends instead in a metal. That lies 34 meV per atom above the lowest state that a search of the orbitals finds, with both on a starting guess that a learned potential had relaxed and DFT hadn't."]}}